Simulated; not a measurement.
{"formula": "Tl3Pr2TmTe6", "space_group": "C2/m", "property": "effective masses", "method": {"name": "r²SCAN+rVV10 without spin–orbit coupling or phonons, as the bare bands' conductivity masses, averaged over each edge's carriers at 300 K", "program": "Our DFT code and BoltzTraP2 26.3.1", "known_error": "We have no test with 4f electrons in the core, and in our tests against HSE06 with spin–orbit coupling, r²SCAN's mean masses were 8% off for the electrons of 12 semiconductors and 13% off for the holes of nine, which were mostly too light."}, "notes": ["A carrier's mass is the harmonic mean over directions.", "The distance to the next band is the least at one k-point, among the states within 0.1 eV of the edge.", "Spin–orbit coupling on its heavy atoms can change the masses markedly.", "Real 4f levels, which are left out, can lie within the gap, and then take the place of a band edge.", "Coordinates of k are in the reciprocal axes of the conventional cell.", "The remaining notes are on the crystal's structure and ground state.", "Pr and Tm are calculated as trivalent, with their 4f electrons held in the core, so those moments and levels are left out. Their PAW files are pslibrary's, regenerated with an added f projector that was set by agreement with VASP.", "Tm's empty 4f level may really lie below the conduction band, and narrow the gap.", "Without spin–orbit coupling, a narrow gap in r²SCAN+rVV10 of a compound of Sb, Te, Hg or Tl can be too wide as well as too narrow.", "With spin–orbit coupling a gap in r²SCAN+rVV10 is usually too narrow, so it needn't be nearer the real one than the gap without.", "The ground state's values with spin–orbit coupling are our DFT code's without it, plus the changes that VASP finds in r²SCAN, since our DFT code can't add it with our PAW files that hold 4f electrons in the core."], "caution": "The crystal's structure or ground state is in some doubt; see the notes after the results.", "structure": {"cell": {"a": 7.789, "b": 13.484, "c": 8.479, "beta": 107.82}, "sites": [["Tl", "2a", 0, 0, 0], ["Tl", "4g", 0, 0.3291, 0], ["Pr", "4h", 0, 0.166, 0.5], ["Tm", "2d", 0, 0.5, 0.5], ["Te", "4i", 0.2541, 0, 0.7234], ["Te", "8j", 0.2332, 0.3397, 0.7193]], "relaxed_in": "r²SCAN+rVV10", "starting_structure": "a calculated one from the Alexandria database"}, "values": {"electron_mass_mₑ": 0.68, "electron_masses_by_direction_mₑ": {"at 2° from a": 0.42, "along b": 0.59, "at 2° from the normal to the ab plane": 3.1}, "electron_density_of_states_mass_mₑ": 2.6, "effective_density_of_conduction_states_at_300_K_per_cm3": 1e+20, "conduction_bottom_at": "near k = (0.67, 0, −0.5)", "distance_to_the_next_conduction_band_eV": 0.18, "hole_mass_mₑ": 0.23, "hole_masses_by_direction_mₑ": {"at 3° from the normal to the ab plane": 0.18, "across that direction": 0.26}, "hole_density_of_states_mass_mₑ": 0.22, "effective_density_of_valence_states_at_300_K_per_cm3": 2.6e+18, "valence_top_at": "zone-boundary point k = (0, 0, 0.5)", "distance_to_the_next_valence_band_eV": 0.89}, "ground_state": {"method": "r²SCAN+rVV10", "program": "our DFT code", "energy_above_hull_meV_per_atom": 5, "magnetic_order_without_4f_moments": "none"}, "notes_on_the_results": {"notes": ["The remaining notes are on the crystal's structure and ground state.", "The ground state's band edges weren't searched for again with spin–orbit coupling, so its gap with that may be too wide."]}, "run_times": {"this_property": ["Our DFT code, r²SCAN+rVV10 single point with band energies, 6 runs (12 atoms, 63 k-points): from 17 s (bands at 46 k-points) to 80 s (bands at 264 k-points) on 16 vCPUs (Intel Xeon), summing to 4.5 min.", "Our DFT code, r²SCAN+rVV10 single point with band energies (12 atoms, 63 k-points, bands at 1 k-point): 50 s on 4 vCPUs (Intel Xeon).", "BoltzTraP2, band interpolation and Boltzmann transport (12 atoms, 4 bands, 737 irreducible k-points): 42 s on 4 vCPUs (Intel Xeon).", "Together these used 78 vCPU-minutes."]}}